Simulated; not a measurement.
{"formula": "MgTiO3", "space_group": "R3c", "property": "core-level binding energy in X-ray photoemission", "of": {"line": "O 1s"}, "method": {"name": "HSE06 without the valence electrons' spin–orbit coupling, with a core electron taken out of one atom in a supercell of 80 atoms, and the valence electrons relaxed (ΔSCF)", "program": "dft", "known_error": "In our tests without moments, this calculation in HSE06 missed 25 measured lines of B to Ti by 0.45 eV on average, mostly on the low side."}, "notes": ["The hole leaves the supercell charged. The DFT code adds 0.47 eV for its periodic images, with the electrons' permittivity of 4.4 to 4.9 that it gives in r²SCAN.", "Counted from the valence band's top, an energy tells as much of that top as of the atom's charge, and a spectrum that is counted from the Fermi level would lie higher.", "The energies are the calculation's own, with no measured line to set their scale. In the supercell, the DFT code's search for a lower state of the electrons was off. Satellites, vibrations and surfaces are left out.", "The remaining notes are on the crystal's structure and ground state.", "In a wide-gap oxide of Ti, V, Nb, Ta, Mo or W, the gap in r²SCAN is typically 0 to 15% below the measured edge of absorption, by our tests."], "caution": "The crystal's structure or ground state is in some doubt; see the notes after the results.", "values": {"binding_energy_from_the_valence_band_top_eV": 526.09, "counted_from": "the valence band's top"}, "structure": {"cell": {"a": 5.069, "c": 13.74}, "sites": [["Mg", "6a", 0, 0, 0], ["Ti", "6a", 0, 0, 0.2141], ["O", "18b", 0.0426, 0.3465, 0.2735]], "relaxed_in": "r²SCAN", "starting_structure": "a calculated one from the Materials Cloud three-dimensional crystals database, as copied in the data set Massive Atomic Diversity"}, "ground_state": {"method": "r²SCAN", "program": "dft", "energy_above_hull_meV_per_atom": 21, "magnetic_order": "none"}, "notes_on_the_results": {"notes": ["The same calculation in plain r²SCAN gives 527.48 eV. Part of that difference is the core's own, and alike in all of the element's crystals.", "The remaining notes are on the crystal's structure and ground state.", "The crystal lies 21 meV per atom above another structure of this formula, a measured one (COD 9003758) in space group R-3."]}, "run_times": {"this_property": ["HSE06 single point (10 atoms, 72 k-points): 6 s on 16 vCPUs (AMD EPYC).", "r²SCAN DFPT permittivity and Born charges with their ground state (10 atoms, 108 k-points, 108-point k-mesh for the density and further k-points of its own for the field's response): 8 s on 4 vCPUs (AMD EPYC).", "pydefect, image-charge correction: 2 s on 4 vCPUs (AMD EPYC).", "HSE06 ΔSCF core-level binding energy from a ground state and a spin-polarised core-hole run (80 atoms, 9 k-points): 19 min on 32 vCPUs (Intel Xeon).", "r²SCAN single point (10 atoms, 72 k-points): 3 s on 4 vCPUs (AMD EPYC).", "r²SCAN ΔSCF core-level binding energy from a ground state and a spin-polarised core-hole run (80 atoms, 9 k-points): 52 s on 16 vCPUs (AMD EPYC).", "Together these used 11 vCPU-hours."]}}